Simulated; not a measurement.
{"formula": "CaIrInGa", "space_group": "C2/m", "property": "optical response and colour of a metal", "method": {"name": "r²SCAN", "program": "dft", "known_error": "In our tests on 21 metals, its reflectance near 633 nm missed the measured one by 4 percentage points in the median, but by 19 to 28 in copper, TiN and AuAl₂, and in an earlier test by 38 in VN."}, "notes": ["The spectrum is that of independent particles, without local fields or spin–orbit coupling. The free electrons' damping isn't calculated, but taken as 0.1 eV. The transitions between bands are smeared by 0.1 eV, and their lifetimes, which would smooth peaks and dips, are left out.", "A reflectance is a flat surface's at normal incidence, and the colour is that of its mirror reflection in daylight. They and ε are means over polarisations. The film is free-standing and has that mean ε, and the sunlight is AM1.5G. The sphere is far smaller than the wavelength, and a value for a range is a mean over photon energy.", "The lowest plasmon is taken as the first energy at which ε₁ rises through zero with an ε₂ under 2, or under 5 if that zero is sharp. The strongest peak of energy loss can lie far higher. Over 8 eV ε₁ often grazes zero, so the plasmon can be many eV wide, and another zero could have counted. Its energy hasn't been tested against measurement."], "structure": {"cell": {"a": 10.563, "b": 4.113, "c": 7.696, "beta": 90.84}, "sites": [["Ca", "4i", 0.0631, 0, 0.2743], ["Ir", "4i", 0.2166, 0, 0.7299], ["In", "4i", 0.3545, 0, 0.0467], ["Ga", "4i", 0.3379, 0, 0.444]], "relaxed_in": "r²SCAN", "starting_structure": "a calculated one from the Open Quantum Materials Database"}, "values": {"unscreened_plasma_energy_of_free_electrons_eV": 4.46, "least_unscreened_plasma_energy_over_polarisations_eV": 2.82, "polarisation_of_plasmon_and_onset": "in the direction in which the crystal conducts best", "lowest_plasmon_eV": 13.67, "interband_onset_eV": null, "reflectance_percent": {"450 nm": 48, "550 nm": 50, "633 nm": 50, "650 nm": 51}, "permittivity_at_633_nm": {"ε1": -1.3, "ε2": 14}, "interband_ε2": {"0.5 eV": 55, "0.75 eV": 32, "1 eV": 27, "1.25 eV": 22, "1.5 eV": 16, "2 eV": 14, "3 eV": 12, "5 eV": 5.6}, "plasmonic_quality_−ε1/ε2_at_633_nm": 0.09, "colour_CIELAB": {"L*": 75, "a*": 0, "b*": 2, "C*": 2}, "sunlight_absorbed_by_an_opaque_piece_percent": 42, "daylight_through_a_10_nm_film_percent": 32, "width_of_hyperbolic_range_eV": 0.0, "absorption_of_a_small_sphere_in_water_um2_per_um3": {"400 to 700 nm": 18, "700 to 1350 nm": 6.5}, "mean_interband_ε2_from_800_to_2500_nm": 28}, "ground_state": {"method": "r²SCAN", "program": "dft", "energy_above_hull_meV_per_atom": 21, "magnetic_order": "none"}, "notes_on_the_results": {"notes": ["The free electrons' plasma energy is 4.46 eV (5.3 along b, 4.8 along c and 2.8 along a). The plasmon is given for light polarised in the direction in which the crystal conducts best. That polarisation's ε₁ first rises through zero at 1.79 eV, but with an ε₂ of 18 that is too damped to count as a plasmon. The lowest zero that is sharp, or has little loss, is the plasmon at 13.67 eV.", "For light polarised in the direction in which the crystal conducts best, the ε₂ of the transitions between bands is already over 1 at 0.3 eV, the lowest energy that is looked at, so no onset is given. A clear window, in which it stays under 1 just above the plasmon, is looked for only where the plasmon lies under 5 eV.", "At 633 nm, by axis, ε is −4.7 + 11i at 16° from c, −2.2 + 21i along b and 3.0 + 11i at 17° from a. Depending on the polarisation, the reflectance runs from 39 to 56%, a contrast of 17 points.", "The absorption of a small sphere of it in water has no strong, clear peak between 0.5 and 5 eV, but rises to 82 μm² per μm³ by 5 eV. The sphere's plasmon needs ε₁ near −3.5 and a small ε₂.", "From 1.49 eV to 3.67 eV, ε₁ is negative for one polarisation and positive for another, and that is the widest of several such stretches. But to count as hyperbolic it has to be larger in size than ε₂ in both, and no such range is 0.05 eV wide. Within that stretch it comes nearest at 1.99 eV, where ε is −3.9 + 11i at 16° from c and 3.4 + 11i at 17° from a."]}, "run_times": {"this_property": ["r²SCAN single point with independent-particle optics (8 atoms, 384 k-points, 123 bands, k·p interpolation between the k-points): 2.9 min on 4 vCPUs (AMD EPYC)."]}}